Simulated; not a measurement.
{"formula": "Cs2NaRuF6", "space_group": "Fm-3m", "property": "Mössbauer parameters", "of": {"nucleus": "99Ru"}, "method": {"name": "r²SCAN", "program": "dft", "known_error": "In our tests its isomer shifts missed 11 measured ones by 0.06 mm/s on average, of a range of 1.9."}, "notes": ["The parameters are for atoms at rest. Velocities are for the γ ray of 89.4 keV. The coupling is eQVzz, for the excited level's tabulated quadrupole moment Q of +231 mb (Stone, IAEA, INDC(NDS)-0833, 2021).", "The hyperfine field rests on the calculated magnetic order, leaves out its orbital and dipolar parts, which can be as large, and isn't given as a value. In our tests on two oxides, with parallel spins, it was 0.9 and 2.9 times the measured one.", "The isomer shift is against Ru metal, from the density at the nucleus by a straight line that is fitted to the measured shifts of 11 sites. Four of those are complex ions, which we calculated in salts of our own choice. We haven't compared this nucleus's calculated couplings with measured ones.", "The gradients are those of the magnetic state, whose order, uneven filling of the orbitals or slight distortion can give a site a gradient or an asymmetry that the structure's symmetry forbids.", "The gradient at Ru depends on how its open d shell is filled, which spin–orbit coupling, left out here, can change. In our tests on four salts of Fe with nearly degenerate d orbitals, the splittings were mostly 1.6 to 3 times too large.", "The remaining notes are on the crystal's structure and ground state.", "r²SCAN can choose the wrong magnetic order, or give one to a crystal that really has none."], "caution": "The crystal's structure or ground state is in some doubt; see the notes after the results.", "values": {"sites": {"Ru": {"isomer_shift_mm_per_s": -0.77, "quadrupole_coupling_mm_per_s": -1.83, "Vzz_1e21_V_per_m2": -23.6, "asymmetry": 0, "Vzz_axis": "along ⟨100⟩ (towards a neighbouring F)", "contact_hyperfine_field_T": null}}}, "structure": {"cell": {"a": 8.752}, "sites": [["Cs", "8c", 0.25, 0.25, 0.25], ["Na", "4a", 0, 0, 0], ["Ru", "4b", 0.5, 0.5, 0.5], ["F", "24e", 0.2693, 0, 0]], "relaxed_in": "r²SCAN", "starting_structure": "a calculated one from the Materials Project"}, "ground_state": {"method": "r²SCAN", "program": "dft", "energy_above_hull_meV_per_atom": 0, "magnetic_order": "antiferromagnetic", "kind_of_order_is_decided_in_this_method": false}, "notes_on_the_results": {"notes": ["At Ru the calculation gives a contact hyperfine field of size 23.4 T.", "By Löwdin's projections, Ru's d orbitals hold 6.26 electrons, and dxy + dx²−y² − (dxz + dyz)/2 − dz² is −0.78, with z along the axis of Vzz. These counts move charge from anions to cations, so they compare only between sites with like neighbours, and to about 0.03 electron. A positive imbalance makes Vzz more positive, but uneven p orbitals, which aren't counted, often outweigh it.", "The structure's symmetry would allow no gradient at Ru, but the magnetic order, or a distortion too slight to be shown, breaks that symmetry.", "The remaining notes are on the crystal's structure and ground state.", "The magnetic order is undecided, since the lowest states are too close to rank with confidence.", "The gap depends on the order: in r²SCAN and on the same k-points, another state, with a net moment of 1.0 μB per formula unit, has a gap that is 0.07 eV narrower.", "A distortion to a lower symmetry strains the crystal by up to 0.9% and shifts atoms by up to 0.03 Å, which is averaged out in the structure that is given.", "Without a U, the gap in r²SCAN of a compound with moments on an open d shell can be several times too narrow.", "The ground state leaves out spin–orbit coupling, which is strong on Ru, and can change or remove the moments, and with them the order and any gap."]}, "run_times": {"this_property": ["r²SCAN single point with electric field gradients (20 atoms, 108 k-points, spin-polarised): 11 s on 16 vCPUs (AMD EPYC).", "r²SCAN single point (20 atoms, 108 k-points, spin-polarised): 21 s on 16 vCPUs (Intel Xeon).", "Together these used 8.5 vCPU-minutes."]}}